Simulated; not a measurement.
{"formula": "IrCu5Zn6", "space_group": "Cmmm", "property": "orbital make-up of the electronic states", "method": {"name": "r²SCAN, with Löwdin's projections of the states", "program": "our DFT code", "known_error": "In our tests on 61 crystals, our DFT code and VASP agreed within 0.05 eV on a centre and 1 point on a share nine times in ten, but another choice of orbitals often changes a share by 10 to 60% of itself, and typically moves a centre by 0.1 eV, or by 0.3 for an early metal's d and 0.7 for a metal's p."}, "notes": ["Our DFT code projects the states on free atoms' orbitals, made orthogonal by Löwdin's method, and our own script averages over energy, so counts and shares are approximate.", "A shell's centre is the mean energy of the middle 80% of its filled states, over all its element's atoms, and its marks are the means around their 10% and 90% points. Its count includes its share of the bonds, so a formally empty shell has one too.", "In our tests against measurement (in arXiv:1505.05245 and arXiv:2007.11150), r²SCAN put the d states of Zn and Cd 1.6 to 3.2 eV too high.", "Energies are from the Fermi level, and states are counted down to −12 eV, or −17 for Zn 3d. A shell may have gaps between its marks, so its centre is a mean and needn't be a level. Weight in a distant band can pull a mark far out, and the centre too.", "Densities of states are of both spins, and are converged to about 5%, except beside narrow peaks and in dips. Those at the Fermi level are averaged over about 0.1 eV, so beside a steep edge they take in its tail.", "These states are calculated without spin–orbit coupling, which would split Ir 5d."], "caution": "Some of these results are doubtful; see the notes after them.", "structure": {"cell": {"a": 3.772, "b": 11.374, "c": 7.104}, "sites": [["Ir", "2a", 0, 0, 0], ["Cu", "2d", 0, 0, 0.5], ["Cu", "4i", 0, 0.3295, 0], ["Cu", "4j", 0, 0.33, 0.5], ["Zn", "4l", 0, 0.5, 0.2542], ["Zn", "8n", 0, 0.1664, 0.2522]], "relaxed_in": "r²SCAN", "starting_structure": "a calculated one from the Alexandria database"}, "values": {"filled_shells": {"Ir 5d": {"electrons_per_atom": 8.6, "centre_eV": -2.72, "lower_mark_eV": -5.7, "upper_mark_eV": -0.9}, "Cu 3d": {"electrons_per_atom": 9.8, "centre_eV": -3.41, "lower_mark_eV": -4.6, "upper_mark_eV": -2.5}, "Zn 3d": {"electrons_per_atom": 10.0, "centre_eV": -7.76, "lower_mark_eV": -8.3, "upper_mark_eV": -7.1}}, "states_at_the_fermi_level_per_eV_per_atom": 0.32, "mean_states_per_eV_per_atom_in_ranges_from_the_fermi_level": {"−1.5 to 0 eV": 0.33, "−0.3 to 0 eV": 0.32, "0 to 0.3 eV": 0.3, "0 to 1.5 eV": 0.26}, "shares_at_the_fermi_level_percent": {"Ir 5d": 19, "Cu 3d": 13, "Zn 3d": 1, "the rest": 66}, "states_at_the_fermi_level_per_eV_per_atom_of_its_element": {"Ir 5d": 0.73, "Cu 3d": 0.097, "Zn 3d": 0.008}}, "ground_state": {"method": "r²SCAN", "program": "our DFT code", "energy_above_hull_meV_per_atom": 33, "magnetic_order": "none"}, "notes_on_the_results": {"notes": ["Within 1.5 eV of the Fermi level the density of states, per eV and atom and averaged over about 0.1 eV, is highest (0.40) at −1.15 eV. Within 1.5 eV of the Fermi level it is lowest (0.23) at the upper end of that range.", "The rest of the states lies in shells that aren't named, such as most elements' outer s, or in no orbital, as between the atoms. At the Fermi level it is so large that the named shells are a poor description. Most metals' empty p shells aren't projected on, so their neighbours' counts and shares take in part of that weight."]}, "run_times": {"this_property": ["Our DFT code, r²SCAN single point with density of states (12 atoms, 500 k-points, 3,240-point k-mesh for the density of states): 61 s on 16 vCPUs (AMD EPYC)."]}}